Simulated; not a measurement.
{"reaction": "BF(OH)2 → B(OH)2 + F", "what": "Loss of F from fluorodihydroxyborane as a radical, in the gas", "ligands": {"OH": "hydroxo"}, "about": "Each species is calculated as one uncharged molecule in vacuum, in its lowest form found, whatever its form in a real solid, liquid or vapour. Molecules are chosen to fill series, and some have never been made.", "series": ["Loss of F from MF(OH)2 as a radical, in the gas", "Loss of X from B(OH)2X as a radical, in the gas", "Loss of F from BFZ2 as a radical, in the gas", "Loss of F from BFₙ(OH)₃₋ₙ as a radical, in the gas"], "method": {"program": "The DFT code, in Gaussian basis sets, with all electrons and scalar relativity (X2C).", "structures": "Shapes, conformers and spins were searched with the learned potential OrbMol-v2. The lowest few of each spin were then relaxed in PBE0-D3(BJ), which also gave the harmonic vibrations. That used x2c-TZVPPall on C and H, and the energies' basis on other atoms.", "energies": "Single points on those structures, each with a search for lower electronic states, in x2c-TZVPPall (quadruple zeta from K on) with added diffuse functions, and with no counterpoise correction. Open shells are unrestricted, and so is a singlet where that lowers it. Each species has the spin that is lowest in ωB97M-V, which is the main method. ωB97M(2) is a double hybrid.", "CCSD(T)": "On restricted Hartree–Fock orbitals, in x2c-TZVPPall, plus MP2's change on going to x2c-QZVPPall with added diffuse functions. Hf to Hg instead have cc-pwCVTZ-PP and cc-pwCVQZ-PP, with core potentials. The valence is correlated, with any shells just under it, and the rest is frozen. It isn't extrapolated to a complete basis.", "thermal_terms": "An ideal gas at 1 bar, of rigid rotors with PBE0-D3(BJ)'s unscaled harmonic vibrations. The entropy of modes under about 100 cm⁻¹ is damped by Grimme's formula. Only one conformer counts, so entropies and free energies of floppy molecules are rough. All the methods share these terms, and the spin–orbit shift.", "charges_and_bond_orders": "Intrinsic charges and spin populations come from the DFT code's own form of intrinsic atomic orbitals, and bond orders are Wiberg–Mayer indices in similar orbitals.", "spin_orbit_coupling": "Only degenerate radicals' first-order lowering is counted, from their PBE0 orbitals, or for a free atom from the DFT code's built-in PBE atom."}, "check_against_measurements": "This reaction counts as unchecked, as the check had too few cases like it. On 36 measured main-group bond enthalpies (nearly all to H, halogens or alkyls, and none of them to Ga or In), ωB97M-V is off by a mean of 10 kJ/mol (3.1%), and passes the marks that were set beforehand.", "check_of_the_search": "Of 139 random reactions that were searched again, with 2.5 times the effort and other random starts, 0 of 263 species and 2 of 32 saddles came out over 4 kJ/mol lower. The largest fall in a barrier was 41 kJ/mol (13%). The reaction enthalpies moved by a mean of 0.1 kJ/mol (0.04%). That leaves out 1 whose repeat hadn't ended.", "products_less_reactants": {"enthalpy_at_298_K_kJ_per_mol": {"ωB97M-V": 705.2, "PBE0-D3(BJ)": 683.0, "r²SCAN-D4": 684.5, "ωB97M(2)": 698.9, "CCSD(T)": 701.6}, "agreement": "The 5 values agree on its sign. They span 22 kJ/mol, or 3% of ωB97M-V's.", "its_parts_kJ_per_mol": {"ωB97M-V electronic energy": 715.5, "spin–orbit shift": -1.7, "PBE0-D3(BJ) zero-point energy": -14.1, "heating to 298 K": 5.4}, "PBE0-D3(BJ)_entropy_at_298_K_J_per_mol_K": 136, "ωB97M-V_Gibbs_energy_at_1_bar_kJ_per_mol": {"298 K": 665, "500 K": 636, "700 K": 608}, "D3(BJ)_dispersion's_part_of_PBE0's_value_kJ_per_mol": 1.2}, "the_broken_bond_in_PBE0-D3(BJ)": {"ligand": "F", "distances_Å": {"B–F": 1.333}, "bond_order": 0.92, "relaxed_force_constant_N_per_m": 638, "ligand's_intrinsic_charge_e": -0.38, "ligand's_Bader_charge_e": -0.84, "electronic_energy_to_part_the_unrelaxed_fragments_kJ_per_mol": 698, "their_relaxation_afterwards_kJ_per_mol": {"the rest": -5, "the ligand": 0}}, "ceilings_on_the_rate": {"method": "A rough ceiling, as no path was searched: the equilibrium constant, times the rate at which the two products would rejoin if every collision of hard spheres 5 Å across did so, and at most kT/h. A barrier to rejoining, a change of spin or the need to line up makes the real rate lower, perhaps by powers of ten. It's the forward rate alone, in the high-pressure limit, so a small molecule at a reactor's pressure can be far slower, and a surface far faster. The rates aren't checked against measurements, and an error of 10 kJ/mol changes one 8-fold at 300 °C. The methods share their entropies, whose error can be tenfold too, and isn't in the spread.", "200 °C": {"log10_of_the_rate_per_s": {"ωB97M-V": -60.7, "PBE0-D3(BJ)": -58.2, "r²SCAN-D4": -58.4, "ωB97M(2)": -60.0, "CCSD(T)": -60.3}, "spread_across_methods_in_powers_of_ten": 2.4, "in_ωB97M-V": {"set_by": "the products' parting", "ΔH_kJ_per_mol": 707, "log10_of_the_prefactor_of_exp(−ΔH/RT)_per_s": 17.4}}, "300 °C": {"log10_of_the_rate_per_s": {"ωB97M-V": -47.1, "PBE0-D3(BJ)": -45.1, "r²SCAN-D4": -45.2, "ωB97M(2)": -46.5, "CCSD(T)": -46.8}, "spread_across_methods_in_powers_of_ten": 2.0, "in_ωB97M-V": {"set_by": "the products' parting", "ΔH_kJ_per_mol": 707, "log10_of_the_prefactor_of_exp(−ΔH/RT)_per_s": 17.4}}, "400 °C": {"log10_of_the_rate_per_s": {"ωB97M-V": -37.5, "PBE0-D3(BJ)": -35.8, "r²SCAN-D4": -35.9, "ωB97M(2)": -37.0, "CCSD(T)": -37.3}, "spread_across_methods_in_powers_of_ten": 1.7, "in_ωB97M-V": {"set_by": "the products' parting", "ΔH_kJ_per_mol": 708, "log10_of_the_prefactor_of_exp(−ΔH/RT)_per_s": 17.4}}}, "species": [{"species": "BF(OH)2", "name": "fluorodihydroxyborane", "formula": "H2BFO2", "spin": "singlet", "starts_relaxed": {"by the learned potential": 32, "by DFT, until clearly higher": 4}, "in_PBE0-D3(BJ)": {"bonds_to_the_centre": [{"ligand": "F", "count": 1, "distances_Å": {"B–F": 1.333}, "bond_order": 0.92, "relaxed_force_constant_N_per_m": 638, "ligand's_intrinsic_charge_e": -0.38}, {"ligand": "OH", "count": 2, "distances_Å": {"B–O": 1.352}, "bond_order": 1.12, "relaxed_force_constant_N_per_m": 668, "ligand's_intrinsic_charge_e": -0.22}], "angles_degrees": {"F–B–O": [118, 121], "O–B–O": [122]}, "centre's_charge_e": {"intrinsic": 0.84, "Bader": 2.42}, "dipole_moment_D": 1.85, "highest_filled_level_eV": -9.79, "orbital_gap_eV": 9.36, "zero_point_energy_kJ_per_mol": 97.6, "entropy_at_298_K_J_per_mol_K": 276, "strongest_harmonic_infrared_bands_[cm⁻¹,km/mol]": [[488, 194], [1014, 222], [1448, 462], [1496, 410], [3919, 174]], "atoms_Å": "B 0.000 0.000 0.000; F -0.338 -1.274 -0.200; O 1.210 0.409 -0.442; H 1.375 1.335 -0.260; O -0.854 0.852 0.630; H -1.675 0.435 0.892"}}, {"species": "B(OH)2", "name": "dihydroxoboron", "formula": "H2BO2", "spin": "doublet", "⟨S²⟩_in_ωB97M-V": 0.752, "starts_relaxed": {"by the learned potential": 32, "by DFT, until clearly higher": 4}, "in_PBE0-D3(BJ)": {"bonds_to_the_centre": [{"ligand": "OH", "count": 2, "distances_Å": {"B–O": 1.348}, "bond_order": 1.23, "relaxed_force_constant_N_per_m": 651, "ligand's_intrinsic_charge_e": -0.19}], "angles_degrees": {"O–B–O": [120]}, "centre's_charge_e": {"intrinsic": 0.38, "Bader": 1.62}, "centre's_intrinsic_spin_population": 0.88, "dipole_moment_D": 1.55, "highest_filled_level_eV": -5.85, "orbital_gap_eV": 4.39, "zero_point_energy_kJ_per_mol": 83.4, "entropy_at_298_K_J_per_mol_K": 253, "strongest_harmonic_infrared_bands_[cm⁻¹,km/mol]": [[542, 148], [945, 284], [1216, 169], [1472, 302], [3939, 286]], "atoms_Å": "B 0.000 0.000 0.000; O 0.240 -0.596 -1.185; H 0.555 0.009 -1.855; O -0.450 -0.720 1.047; H -0.586 -0.196 1.835"}}, {"species": "F", "name": "fluorine atom", "formula": "F", "smiles": "[F]", "spin": "doublet", "⟨S²⟩_in_ωB97M-V": 0.752}], "run_times": ["search over shapes, conformers and spins, with the learned potential OrbMol-v2, 2 runs (5 to 6 atoms): 17 to 21 s each on 4 vCPUs (AMD EPYC).", "PBE0-D3(BJ) relaxations and vibrations, in the DFT code, 3 runs (1 to 6 atoms): 4 to 84 s each on 4 vCPUs (AMD EPYC).", "single points in four functionals, with PBE0's charges and bond orders, in the DFT code, 3 runs (1 to 6 atoms): 3 to 39 s each on 4 vCPUs (AMD EPYC).", "CCSD(T) in a triple-zeta basis, and MP2 in a quadruple-zeta one, in the DFT code (6 atoms): 17 s on 8 vCPUs (AMD EPYC).", "CCSD(T) in a triple-zeta basis, and MP2 in a quadruple-zeta one, in the DFT code, 2 runs (1 to 5 atoms): 4 to 17 s each on 4 vCPUs (AMD EPYC).", "PBE0-D3(BJ) single points of the two unrelaxed fragments, in the DFT code (5 atoms): 8 s on 4 vCPUs (AMD EPYC)."]}